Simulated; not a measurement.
{"formula": "Ir2Pt", "space_group": "P-3m1", "property": "band gap", "method": {"name": "HSE06, without phonons or spin–orbit coupling", "program": "dft", "known_error": "In our tests HSE06 closed several narrow gaps, of up to 0.3 eV, and an optical one of 0.75 eV. A zero can also be false where the real crystal has a lower symmetry."}, "structure": {"cell": {"a": 2.743, "c": 6.708}, "sites": [["Ir", "2d", "1/3", "2/3", 0.3403], ["Pt", "1a", 0, 0, 0]], "relaxed_in": "r²SCAN", "starting_structure": "a calculated one from the Alexandria database"}, "values": {"band_gap_eV": 0.0, "band_gap_with_spin_orbit_eV": null}, "ground_state": {"method": "r²SCAN", "program": "dft", "energy_above_hull_meV_per_atom": 47, "band_gap_eV": 0.0, "band_gap_with_spin_orbit_eV": 0.0, "magnetic_order": "none"}, "notes_on_the_results": {"notes": ["HSE06 with spin–orbit coupling wasn't run, since so plain a metal would have no gap with it either."]}, "run_times": {"this_property": ["HSE06 single point with band energies (3 atoms, 400 k-points, bands at 9 k-points): 10 s on 16 vCPUs (AMD EPYC)."]}}